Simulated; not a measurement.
{"formula": "BaSrB12", "space_group": "Fm-3m", "property": "optical response and colour of a metal", "method": {"name": "r²SCAN", "program": "dft", "known_error": "In our tests on 21 metals, its reflectance near 633 nm missed the measured one by 4 percentage points in the median, but by 19 to 28 in copper, TiN and AuAl₂, and in an earlier test by 38 in VN."}, "notes": ["The spectrum is that of independent particles, without local fields or spin–orbit coupling. The free electrons' damping isn't calculated, but taken as 0.1 eV. The transitions between bands are smeared by 0.1 eV, and their lifetimes, which would smooth peaks and dips, are left out.", "A reflectance is a flat surface's at normal incidence, and the colour is that of its mirror reflection in daylight. They and ε are means over polarisations. The film is free-standing and has that mean ε, and the sunlight is AM1.5G. The sphere is far smaller than the wavelength, and a value for a range is a mean over photon energy."], "caution": "Some of these results are doubtful; see the notes after them.", "values": {"unscreened_plasma_energy_of_free_electrons_eV": null, "lowest_plasmon_eV": null, "interband_onset_eV": 2.0, "reflectance_percent": {"450 nm": 31, "550 nm": 32, "633 nm": 31, "650 nm": 30}, "permittivity_at_633_nm": {"ε1": 12, "ε2": 0.63}, "interband_ε2": {"0.5 eV": 0.0, "0.75 eV": 0.01, "1 eV": 0.02, "1.25 eV": 0.03, "1.5 eV": 0.06, "2 eV": 1.0, "3 eV": 5.8, "5 eV": 7.4}, "colour_CIELAB": {"L*": 63, "a*": -1, "b*": 1, "C*": 1}, "sunlight_absorbed_by_an_opaque_piece_percent": 72, "daylight_through_a_10_nm_film_percent": 57, "absorption_of_a_small_sphere_in_water_um2_per_um3": {"400 to 700 nm": 4.6, "700 to 1350 nm": 0.05}, "mean_interband_ε2_from_800_to_2500_nm": 0.02}, "structure": {"cell": {"a": 8.459}, "sites": [["Ba", "4a", 0, 0, 0], ["Sr", "4b", 0.5, 0.5, 0.5], ["B", "48g", 0.1023, 0.25, 0.25]], "relaxed_in": "r²SCAN", "starting_structure": "a calculated one from the Alexandria database"}, "ground_state": {"method": "r²SCAN", "program": "dft", "energy_above_hull_meV_per_atom": 4, "magnetic_order": "none"}, "notes_on_the_results": {"notes": ["In this method it is a semimetal, whose few free carriers depend on how the Fermi level is smeared. Their plasma energy comes out about 0.2 eV, which is too rough to count as a value, and the plasmon gets none either.", "Up to 8 eV, the mean ε₂ of the transitions between bands has local peaks of 10 at 4.1 eV and 8.5 at 7.6 eV. It first reaches 1 at 2.00 eV.", "The absorption of a small sphere of it in water has no strong, clear peak between 0.5 and 5 eV, but rises to 32 μm² per μm³ by 5 eV. The sphere's plasmon needs ε₁ near −3.5 and a small ε₂.", "The remaining notes are on the crystal's structure and ground state.", "The ground state's bands, in r²SCAN, touch or overlap only slightly, and that functional can close a real gap."]}, "run_times": {"this_property": ["r²SCAN single point with independent-particle optics (14 atoms, 6×6×6 k-mesh, 89 bands, k·p interpolation between the k-points): 25 s on 4 vCPUs (AMD EPYC)."]}}